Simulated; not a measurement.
{"formula": "Cu3CdTi4O12", "space_group": "Im-3", "property": "the electronic and static permittivities, Born charges and optical vibrations at Γ", "method": {"name": "the dielectric response, starting from the crystal as relaxed in BLYP", "program": "our DFT code", "run_in": "BLYP", "as_run": ["Our DFT code calculated the response to a field and the vibrations at Γ by perturbation theory in BLYP, for the relaxed crystal, in its magnetic order."], "by_quantity": ["birefringence: BLYP, of the electrons alone, at long wavelengths; in size", "refractive index: BLYP, of the electrons alone, at long wavelengths"], "in_general": "Perturbation theory gives the electronic permittivity and, except in most magnets, the Born charges. Where it can't take the ground state's functional, another stands in. Harmonic vibrations give the ions' part. Against measurements, r²SCAN's electronic permittivity was typically 5% off (HSE06's 2%), at worst 31% high or 66% low, and the top frequency 3%. Across 120 crystals, r²SCAN's static permittivity was typically 4% off below 20, and 21% above. Our DFT code gives the electrons' response and force constants. A repeat uses VASP. Our own scripts take slopes where runs give only forces or Berry phases, impose symmetry and sum rules, find the modes, and apply Gonze and Lee's formulas.", "caveats": ["In our tests r²SCAN's ε∞ was 7% above measurement in GaAs, but 29% in Cu₂O, whose band edge has d states."]}, "notes": ["Our DFT code calculated the response to a field and the vibrations at Γ by perturbation theory in BLYP, for the relaxed crystal, in its magnetic order."], "caution": "Some of these results are doubtful; see the notes after them.", "structure": {"cell": {"a": 7.527}, "sites": [["Cu", "6b", 0, 0.5, 0.5], ["Cd", "2a", 0, 0, 0], ["Ti", "8c", 0.25, 0.25, 0.25], ["O", "24g", 0, 0.1787, 0.3044]], "relaxed_in": "BLYP", "starting_structure": "a measured one from the Crystallography Open Database"}, "values": {"electronic_permittivity": 10.77, "static_permittivity": null, "refractive_index": 3.282, "birefringence": 0, "lowest_optical_vibration_at_Γ_in_cm⁻¹": -78, "highest_vibration_at_Γ_without_the_longitudinal_shift_in_cm⁻¹": 661, "highest_vibration_at_Γ_with_the_longitudinal_shift_in_cm⁻¹": 661}, "notes_on_the_results": {"notes": ["Electronic permittivity ε∞, with the ions held: 10.77. Well below the gap and above the vibrations, the mean gives a refractive index of 3.282. In BLYP, whose gaps are usually too narrow, the least direct gap is only 0.60 eV, so the index and the figures that follow from it may be too large. In our tests r²SCAN's ε∞ was 7% above measurement in GaAs, but 29% in Cu₂O, whose band edge has d states.", "Born charges in e, as means over directions: Cu +1.89 (principal values +1.12, +2.17 and +2.38), Cd +2.78, Ti +7.20, O −3.11 (principal values −5.25, −2.43 and −1.63).", "The static permittivity is too unsure to count as a result. A vibration at Γ is imaginary, at 78i cm⁻¹, so in BLYP the crystal would distort, unless zero-point motion or heat holds it. The ions' response holds only at a minimum. Moving the atoms along the vibration at 78i cm⁻¹ would lower the space group to Imm2 or R3, or further, depending on how its components are combined. From the electrons and the real vibrations alone, the static permittivity would be 67.0.", "Optical vibrations at Γ, without the longitudinal shift, run from 78i to 661 cm⁻¹, and number 57. Other imaginary ones lie at 70i cm⁻¹. The lowest one's kinetic energy is 46% Ti, 30% O, 13% Cd and 10% Cu, and the highest one's 100% O. With the field that a long polar wave brings, the polar vibrations reach 590 cm⁻¹ at most, so the highest frequency is still the 661 of one that isn't polar."], "on_the_method": {"caveats": ["In BLYP, whose gaps are usually too narrow, the least direct gap is only 0.60 eV, so the index and the figures that follow from it may be too large.", "The static permittivity is too unsure to count as a result. A vibration at Γ is imaginary, at 78i cm⁻¹, so in BLYP the crystal would distort, unless zero-point motion or heat holds it.", "Other imaginary ones lie at 70i cm⁻¹."]}}, "run_times": {"this_calculation": ["Our DFT code, BLYP DFPT Γ-point phonons, permittivity and Born charges with their ground state (40 atoms, 5×5×5 k-mesh, 6×6×6 k-mesh for the field's response in a reduced basis, spin-polarised): 26 min on 32 vCPUs (AMD EPYC)."]}}